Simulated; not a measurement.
{"formula": "U3O6S2", "space_group": "Amm2", "property": "electric field gradients and quadrupole couplings", "method": {"name": "r²SCAN+U (U = 1 eV on uranium)", "program": "dft", "known_error": "In our tests on 74 crystals, none a known magnet or with a U, 83 quadrupole couplings lay typically 10% from the measured ones, but small ones can be far off, and in four salts with nearly degenerate d orbitals Fe's Mössbauer splittings were mostly 1.6 to 3 times too large."}, "notes": ["The gradients are for atoms at rest. Vzz is the tensor's principal value of largest size. A coupling is the size of eQVzz/h, for the isotope's tabulated quadrupole moment Q (Stone, IAEA, INDC(NDS)-0833, 2021). A site's number counts its element's sites in the structure's order.", "Spin–orbit coupling is left out, which can move the gradients at and beside U. In our tests it moved some heavy elements' by next to nothing, and Bi's in Bi₂Se₃ by over half.", "The gradients are those of the magnetic state, whose order, uneven filling of the orbitals or slight distortion can give a site a gradient or an asymmetry that the structure's symmetry forbids. Where it makes a site's atoms differ, the largest is given. An NQR line leaves out the hyperfine field of that order, which would split it.", "The remaining notes are on the crystal's structure and ground state.", "The ground state's moments on uranium are the spins alone, without the orbital moments that spin–orbit coupling brings. The real moments on uranium, and their order, may be quite different, or they may vanish.", "The ground state's two gaps alone don't show whether spin–orbit coupling has inverted the bands.", "In our tests on UO₂, CeO₂ and CeF₃, the gap in r²SCAN+U was about 1 to 3 eV too narrow (against the measured gaps in Chen and Kaltsoyannis, J. Phys. Chem. C 126, 11426, 2022; Lukens et al., Chemical Science, 2023; and Itoh et al., Journal of Luminescence, 2009).", "With spin–orbit coupling a gap in r²SCAN+U is usually too narrow, unless the bands are inverted, so it needn't be nearer the real one than the gap without.", "r²SCAN+U can choose the wrong magnetic order, or give one to a crystal that really has none."], "caution": "Some of these results are doubtful; see the notes after them.", "values": {"sites": {"U1": {"Vzz_1e21_V_per_m2": null}, "U2": {"Vzz_1e21_V_per_m2": null}, "O1": {"Vzz_1e21_V_per_m2": -2.91, "asymmetry": 0.21, "Vzz_axis": "along a", "isotope": "17O", "quadrupole_coupling_size_MHz": 1.8, "highest_NQR_line_MHz": 0.537}, "O2": {"Vzz_1e21_V_per_m2": 3.71, "asymmetry": 0.33, "Vzz_axis": "along a (towards a neighbouring U)", "isotope": "17O", "quadrupole_coupling_size_MHz": 2.3, "highest_NQR_line_MHz": 0.675}, "O3": {"Vzz_1e21_V_per_m2": -2.54, "asymmetry": 0.02, "Vzz_axis": "along a", "isotope": "17O", "quadrupole_coupling_size_MHz": 1.57, "highest_NQR_line_MHz": 0.472}, "O4": {"Vzz_1e21_V_per_m2": 3.01, "asymmetry": 0.13, "Vzz_axis": "along a (towards a neighbouring U)", "isotope": "17O", "quadrupole_coupling_size_MHz": 1.86, "highest_NQR_line_MHz": 0.557}, "S": {"Vzz_1e21_V_per_m2": 3.73, "asymmetry": 0.39, "isotope": "33S", "quadrupole_coupling_size_MHz": 6.26, "highest_NQR_line_MHz": 3.21}}}, "structure": {"cell": {"a": 4.122, "b": 12.303, "c": 7.616}, "sites": [["U", "2a", 0, 0, 0], ["U", "4d", 0, 0.1838, 0.3636], ["O", "2a", 0, 0, 0.291], ["O", "2b", 0.5, 0, 1.0027], ["O", "4d", 0, 0.1657, 0.0753], ["O", "4e", 0.5, 0.1829, 0.3643], ["S", "4d", 0, 0.1184, 0.705]], "relaxed_in": "r²SCAN+U (U = 1 eV on uranium)", "starting_structure": "a calculated one, made by putting other elements into a structure from the Materials Project or the Crystallography Open Database and relaxing it with the learned potential PET-OMat"}, "ground_state": {"method": "r²SCAN+U", "program": "dft", "energy_above_hull_meV_per_atom": 206, "magnetic_order": "antiferromagnetic"}, "notes_on_the_results": {"notes": ["In 10²¹ V/m², Vzz comes out as +19.9 (asymmetry 0.93) at U1 and +24.0 (asymmetry 0.99) at U2. That isn't given as a value, since the f shell may be partly filled, and this calculation can't be relied on for which of its orbitals are filled.", "By Löwdin's projections, O1's p orbital along the axis of Vzz holds 1.65 electrons, and the two across it 1.55 each on average; O2's p orbital along the axis of Vzz holds 1.45 electrons, and the two across it 1.60 each on average; O4's p orbital along the axis of Vzz holds 1.46 electrons, and the two across it 1.61 each on average. These counts move charge from anions to cations, so they compare only between sites with like neighbours, and to about 0.03 electron. In our tests an imbalance of under 0.2 electron followed the gradient poorly.", "Where the asymmetry is near 1, Vzz's sign and axis say little.", "The remaining notes are on the crystal's structure and ground state.", "The electrons with a U may settle in several states, and this is the lowest that a search found in this cell."]}, "run_times": {"this_property": ["r²SCAN+U single point with electric field gradients (22 atoms, 90 k-points, spin-polarised): 66 s on 16 vCPUs (Intel Xeon).", "r²SCAN+U single point (22 atoms, 90 k-points, spin-polarised): 90 s on 16 vCPUs (Intel Xeon).", "Together these used 42 vCPU-minutes."]}}